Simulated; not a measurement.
{"formula": "Be3Fe4Si3O12Se", "space_group": "P2", "property": "band gap", "method": {"name": "HSE06, without phonons or spin–orbit coupling", "program": "dft", "known_error": "In our tests on 44 magnetic insulators of 3d metals, HSE06 missed the measured gap, mostly an edge of absorption, by 0.7 eV on average, and was usually too wide."}, "notes": ["Excitations within a partly filled d shell can absorb light far below this gap.", "Coordinates of k are in the reciprocal axes of the conventional cell.", "The remaining notes are on the crystal's structure and ground state.", "r²SCAN+U can choose the wrong magnetic order, or give one to a crystal that really has none.", "With a U, an order of the d orbitals can distort a crystal far more than it really does."], "values": {"band_gap_eV": 3.69, "gap_type": "indirect", "valence_top_at": "zone-boundary point k = (0, 0.5, 0.5)", "conduction_bottom_at": "Γ", "least_direct_gap_eV": 3.73, "least_direct_gap_at": "zone-boundary point k = (0, 0.5, 0.5)", "sizes_of_the_largest_moments_within_atomic_spheres_μB": {"Fe": 3.37}}, "structure": {"cell": {"a": 8.254, "b": 8.272, "c": 8.267, "beta": 90.92}, "sites": [["Be", "1a", 0, 0, 0], ["Be", "1a", 0, 0.4995, 0], ["Be", "2e", 0.2501, 0.2511, 0.5014], ["Be", "2e", 0.4969, 0.7502, 0.7497], ["Fe", "2e", 0.1727, 0.93, 0.327], ["Fe", "2e", 0.1746, 0.5782, 0.6779], ["Fe", "2e", 0.3262, 0.0783, 0.8217], ["Fe", "2e", 0.3264, 0.4297, 0.1727], ["Si", "1d", 0.5, 0.4986, 0.5], ["Si", "1d", 0.5, 0.9987, 0.5], ["Si", "2e", 0.0035, 0.2506, 0.75], ["Si", "2e", 0.25, 0.7514, 0.9983], ["O", "2e", 0.0838, 0.3904, 0.1436], ["O", "2e", 0.0847, 0.1073, 0.8598], ["O", "2e", 0.1349, 0.1665, 0.3648], ["O", "2e", 0.1389, 0.6096, 0.9165], ["O", "2e", 0.1434, 0.891, 0.0855], ["O", "2e", 0.1472, 0.3348, 0.6462], ["O", "2e", 0.3526, 0.8352, 0.8541], ["O", "2e", 0.3575, 0.3902, 0.4145], ["O", "2e", 0.3606, 0.1089, 0.5832], ["O", "2e", 0.3651, 0.6663, 0.1355], ["O", "2e", 0.4157, 0.6063, 0.6404], ["O", "2e", 0.4157, 0.8899, 0.3574], ["Se", "1b", 0, 0.7529, 0.5], ["Se", "1c", 0.5, 0.2532, 0]], "relaxed_in": "r²SCAN+U (U = 2.5 eV on Fe)", "starting_structure": "a measured one from the Crystallography Open Database"}, "ground_state": {"method": "r²SCAN+U", "program": "dft", "energy_above_hull_meV_per_atom": 0, "band_gap_eV": 3.02, "magnetic_order": "antiferromagnetic"}, "notes_on_the_results": {"notes": ["The remaining notes are on the crystal's structure and ground state.", "The crystal's structure is within 0.1 Å of space group Ccc2.", "The crystal's relaxation began in space group P-43n with 46 atoms in the primitive cell, and didn't keep that symmetry."]}, "run_times": {"this_property": ["HSE06 single point with band energies (46 atoms, 12 k-points, bands at 6 k-points, spin-polarised): 2.4 min on 32 vCPUs (AMD EPYC)."]}}